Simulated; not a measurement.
{"formula": "LiGaCr4O8", "space_group": "F-43m", "property": "effective masses", "method": {"name": "r²SCAN+U without spin–orbit coupling or phonons, as the bare bands' conductivity masses, averaged over each edge's carriers at 300 K", "program": "The DFT code and BoltzTraP2 26.3.1"}, "notes": ["The distance to the next band is the least at one k-point, among the states within 0.1 eV of the edge.", "The masses are averaged over magnetic domains.", "The moments are held in their order, which a real crystal may have lost at 300 K. Another order, even of nearly the same energy, can halve or double a heavy mass.", "These masses can depend strongly on the U, and with the same U two codes differed by a quarter in one of our tests. Real carriers in such a crystal may hop as small polarons, which are left out.", "The remaining notes are on the crystal's structure and ground state.", "In our tests on oxides, the gap in r²SCAN with a U missed measured ones by 0.5 eV on average, and was about as often too wide as too narrow.", "r²SCAN+U can choose the wrong magnetic order, or give one to a crystal that really has none."], "caution": "Some of these results are doubtful; see the notes after them.", "structure": {"cell": {"a": 8.258}, "sites": [["Li", "4a", 0, 0, 0], ["Ga", "4c", 0.25, 0.25, 0.25], ["Cr", "16e", 0.6281, 0.6281, 0.6281], ["O", "16e", 0.3811, 0.3811, 0.3811], ["O", "16e", 0.8636, 0.8636, 0.8636]], "relaxed_in": "r²SCAN+U (U = 1 eV on Cr)", "starting_structure": "a calculated one, made by putting other elements into a structure from the Materials Project or the Crystallography Open Database and relaxing it with the learned potential PET-OMat"}, "values": {"electron_mass_mₑ": 1.2, "electron_density_of_states_mass_mₑ": 1.4, "effective_density_of_conduction_states_at_300_K_per_cm3": 4.1e+19, "distance_to_the_next_conduction_band_of_its_spin_eV": 0.03, "hole_mass_mₑ": 3.7, "hole_density_of_states_mass_mₑ": 3.9, "effective_density_of_valence_states_at_300_K_per_cm3": 1.9e+20, "distance_to_the_next_valence_band_of_its_spin_eV": 0.0}, "ground_state": {"method": "r²SCAN+U", "program": "dft", "energy_above_hull_meV_per_atom": 0, "magnetic_order": "antiferromagnetic"}, "notes_on_the_results": {"notes": ["The magnetic cell is twice as large as the crystal's primitive cell. That folds the bands, so the next band can be the same one, brought from another wavevector.", "The remaining notes are on the crystal's structure and ground state.", "In its magnetic order, a distortion strains the crystal by up to 0.3% and shifts atoms by up to 0.02 Å, which is averaged out in the structure that is given."], "on_the_method": {"known_error": "We have no test on magnets or on bands as narrow as its holes', whose masses depend strongly on the functional and the U, and whose real carriers often hop as small polarons."}}, "run_times": {"this_property": ["r²SCAN+U single point with band energies, 5 runs (28 atoms, 150 k-points, spin-polarised): from 32 s (bands at 42 k-points) to 3.5 min (bands at 320 k-points) on 16 vCPUs, summing to 10 min.", "BoltzTraP2, band interpolation and Boltzmann transport (28 atoms, 18 bands, 362 irreducible k-points): 5 s on 4 vCPUs (AMD EPYC).", "Together these used 2.7 vCPU-hours."]}}